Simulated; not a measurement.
{"formula": "TlNpSn2Cl8", "space_group": "P-1", "property": "effective masses", "method": {"name": "r²SCAN+rVV10 without spin–orbit coupling or phonons, as the bare bands' conductivity masses, averaged over each edge's carriers at 300 K", "program": "The DFT code and BoltzTraP2 26.3.1"}, "notes": ["A carrier's mass is the harmonic mean over directions.", "The distance to the next band is the least at one k-point, among the states within 0.1 eV of the edge.", "A density-of-states mass is that of one band with both spins which would hold as many carriers.", "The moments are held in their order, which a real crystal may have lost at 300 K. Another order, even of nearly the same energy, can halve or double a heavy mass.", "Values are capped at 50 mₑ. A heavier mass is only rough, and the interpolation's noise can make it far too light.", "In reality an actinide's 5f bands are much changed by spin–orbit coupling and by correlation, which are left out, so the figures for any edge that is made of them are only a rough guide.", "Coordinates of k are in the reciprocal axes of the conventional cell.", "The remaining notes are on the crystal's structure and ground state.", "A partly filled 5f shell has several states in r²SCAN, and a calculation can end in one that is up to 0.1 eV per atom above the lowest, with another gap and another ranking of the magnetic orders.", "The ground state's moments on neptunium are the spins alone, without the orbital moments that spin–orbit coupling brings. The real moments on neptunium, and their order, may be quite different, or they may vanish.", "r²SCAN puts the filled 5f levels of neptunium too high and the empty ones too low, so the real gap may be much wider than r²SCAN's, as it was by 1.5 to 2 eV in our tests of three dioxides.", "With spin–orbit coupling a gap in r²SCAN+rVV10 is usually too narrow, so it needn't be nearer the real one than the gap without.", "r²SCAN+rVV10 can choose the wrong magnetic order, or give one to a crystal that really has none."], "caution": "Some of these results are doubtful; see the notes after them.", "values": {"electron_mass_mₑ": 34, "electron_masses_by_direction_mₑ": {"at 22° from b": 24, "at 24° from a": 35, "at 20° from [10−1]": "over 50"}, "electron_density_of_states_mass_mₑ": 8.1, "effective_density_of_conduction_states_at_300_K_per_cm3": 5.8e+20, "conduction_bottom_at": "zone-boundary point k = (0.5, −0.5, 0)", "distance_to_the_next_conduction_band_of_its_spin_eV": 0.01, "distance_to_the_conduction_bottom_of_the_other_spin_eV": 0.26, "hole_mass_mₑ": 35, "hole_masses_by_direction_mₑ": {"at 22° from [1−10]": 23, "at 16° from c": 36, "at 26° from [110]": "over 50"}, "hole_density_of_states_mass_mₑ": 10, "effective_density_of_valence_states_at_300_K_per_cm3": 8e+20, "valence_top_at": "zone-boundary point k = (0, 0.5, 0.5)", "distance_to_the_next_valence_band_of_its_spin_eV": 0.07, "distance_to_the_valence_top_of_the_other_spin_eV": 1.43}, "structure": {"cell": {"a": 6, "b": 6.67, "c": 9.258, "alpha": 83.93, "beta": 85.42, "gamma": 90.21}, "sites": [["Tl", "1a", 0, 0, 0], ["Np", "1b", 0, 0, 0.5], ["Sn", "2i", 0.532, 0.5095, 0.2411], ["Cl", "2i", 0.2295, 0.8309, 0.2777], ["Cl", "2i", 0.2602, 0.3487, 0.4675], ["Cl", "2i", 0.273, 0.8716, 0.7161], ["Cl", "2i", 0.252, 0.3843, 0.0802]], "relaxed_in": "r²SCAN+rVV10", "starting_structure": "a calculated one from the Alexandria database"}, "ground_state": {"method": "r²SCAN+rVV10", "program": "dft", "energy_above_hull_meV_per_atom": 85, "magnetic_order": "ferromagnetic", "kind_of_order_is_decided_in_this_method": false}, "notes_on_the_results": {"notes": ["Electrons, whose edge lies at the zone-boundary point k = (0.5, −0.5, 0): 24.1 mₑ at 22° from b, 34.8 at 24° from a and 53 at 20° from [10−1], with a harmonic mean of 33.7. Their density-of-states mass, that of one band with both spins which would hold as many carriers as all their valleys do, is 8.14 mₑ. At the edge's own wavevector, the next band of its spin lies 0.05 eV higher. Among the states within 0.1 eV of the edge, that vertical distance falls to about 0.01 eV. The other spin's edge lies about 0.26 eV higher.", "Holes, whose edge lies at the zone-boundary point k = (0, 0.5, 0.5): 23.3 mₑ at 22° from [1−10], 35.9 at 16° from c and 67 at 26° from [110], with a harmonic mean of 35.0. Their density-of-states mass, that of one band with both spins which would hold as many carriers as all their valleys do, is 10.1 mₑ. At the edge's own wavevector, the next band of its spin lies 0.16 eV lower. Among the states within 0.1 eV of the edge, that vertical distance falls to about 0.07 eV. The other spin's edge lies about 1.43 eV lower.", "HSE06 puts the conduction bottom near k = (0.17, −0.33, 0.17), so the electrons' masses may differ from these.", "The gap of these bands, 1.86 eV, is well under HSE06's, 3.27, so their edges may be other states than the real ones, or have other shapes.", "The remaining notes are on the crystal's structure and ground state.", "The magnetic order is undecided, since the lowest states are too close to rank with confidence.", "The magnetic order is in doubt, since the runs that ranked the orders may have filled the orbitals differently."], "on_the_method": {"known_error": "We have no test on magnets or on bands as narrow as its electrons' and holes', whose masses depend strongly on the functional, and whose real carriers often hop as small polarons."}}, "run_times": {"this_property": ["r²SCAN+rVV10 single point with band energies, 6 runs (12 atoms, 112 k-points, spin-polarised): from 1.9 min to 3.6 min (both of those: bands at 320 k-points) on 16 vCPUs, summing to 15 min.", "BoltzTraP2, band interpolation and Boltzmann transport (12 atoms, 9 bands, 427 irreducible k-points): 6 s on 4 vCPUs (AMD EPYC).", "Together these used 4.1 vCPU-hours."]}}